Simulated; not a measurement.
{"formula": "Ge", "crystal": "Ge", "space_group": "Fd-3m", "property": "how much a point defect lowers the lattice thermal conductivity", "of": {"defect": "La on Ge's site", "site": "8a (0.125, 0.125, 0.125)", "charge": 1, "unpaired_electrons": 0, "masses_amu": {"La": 138.9, "Ge": 72.6}, "1e20_per_cm3_as_percent_of_the_atoms": 0.23}, "method": {"programs": "VASP 6.6.1, with our own scripts for the relaxations and force constants", "steps": ["The defect's spin and starting structure were taken from a separate search of ours in VASP, among several structures.", "The aim was to relax it in r²SCAN in supercells of 64 and 216 sites, and in HSE06 and PBEsol in 64, in a uniform background charge, and to take its force constants from moving the nearby atoms by ±0.02 Å, for its scattering of phonons. The runs have a cutoff of 420 eV and one k-point, away from Γ, but for r²SCAN's relaxation in the small supercell, which has 4 symmetric ones."], "sites_in_the_supercells": {"small": 64, "large": 216}}, "no_result": "Its force constants in r²SCAN, in the small supercell, leave one distortion unstable, but relaxing along that gained under 1 meV. So either its well is too flat for these force constants to resolve, or the single k-point has softened it, and no harmonic scattering rates can be given.", "structure": {"host": {"cell_in_Å": {"r²SCAN": {"a": 5.68}, "HSE06": {"a": 5.675}, "PBEsol": {"a": 5.701}}, "sites_in_r²SCAN": [["Ge", "8a", 0.125, 0.125, 0.125]], "origin_choice": 2, "starting_structure": "a measured one from the Crystallography Open Database"}}, "notes": ["VASP prints its BRMIX warning once in a charged cell's first, rough run, since that starts from neutral atoms' density. That one is harmless."], "run_times": ["r²SCAN relaxation in VASP, 2 runs (64 atoms): 458 to 986 s each on 32 vCPUs (AMD EPYC, Intel Xeon).", "r²SCAN relaxation in VASP, 2 runs (64 atoms): 63 to 70 s each on 16 vCPUs (AMD EPYC).", "r²SCAN force constants in VASP, 2 runs (64 atoms): 2,125 to 13,221 s each on 16 vCPUs (AMD EPYC, Intel Xeon).", "the change in the force constants, and the supercell's stability: 2 s on 4 vCPUs (AMD EPYC)."]}